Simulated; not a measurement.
{"formula": "RuI3Cl", "space_group": "Cmcm", "property": "Bader charges", "method": {"name": "r²SCAN+rVV10, with Bader's analysis of the density", "program": "our DFT code", "known_error": "In our tests on over 100 crystals, our DFT code's and VASP's mean charges of an element differed by 0.01 e in the median, and by about 0.3 e at most, in perchlorates, where our DFT code's match a calculation with all the electrons."}, "notes": ["A Bader charge is not an oxidation state: in a salt it's usually smaller, and in an alloy it also counts how the atoms share the space.", "Our own script averages the atoms' charges, and gives any maximum of the density on a bond between two like atoms of a non-metal or metalloid to those atoms.", "The values leave out spin–orbit coupling.", "The remaining notes are on the crystal's structure and ground state.", "Without a U, the gap in r²SCAN+rVV10 of a compound with moments on an open d shell can be several times too narrow.", "The magnetic orders were compared without spin–orbit coupling, which is strong on Ru, and can change which is lowest.", "r²SCAN+rVV10 can choose the wrong magnetic order, or give one to a crystal that really has none."], "caution": "The crystal's structure or ground state is in some doubt; see the notes after the results.", "structure": {"cell": {"a": 9.416, "b": 8.374, "c": 7.921}, "sites": [["Ru", "4c", 0, 0.0111, 0.25], ["I", "4c", 0, 0.3189, 0.25], ["I", "8e", 0.195, 0, 0], ["Cl", "4c", 0, 0.7307, 0.25]], "relaxed_in": "r²SCAN+rVV10", "starting_structure": "a calculated one from the Alexandria database"}, "values": {"mean_charges_e": {"Ru": 0.72, "I": -0.07, "Cl": -0.52}, "mean_basin_volumes_Å3": {"Ru": 15.6, "I": 37.2, "Cl": 29.1}}, "ground_state": {"method": "r²SCAN+rVV10", "program": "our DFT code", "energy_above_hull_meV_per_atom": 28, "magnetic_order": "antiferromagnetic"}, "notes_on_the_results": {"notes": ["The remaining notes are on the crystal's structure and ground state.", "The ground state's band edges weren't searched for again with spin–orbit coupling, so its gap with that may be too wide."]}, "run_times": {"this_property": ["Our DFT code, r²SCAN+rVV10 single point with Bader charges (20 atoms, 64 k-points, spin-polarised): 53 s on 16 vCPUs (Intel Xeon)."]}}